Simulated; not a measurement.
{"material": "amorphous CaSiO₃ on 4H-SiC", "family": "amorphous insulators on GaN and silicon carbide", "design": {"channel": "4H-SiC", "host": "Si", "guest": "Ca", "share": 0.5, "nitrogen": 0}, "what": "one periodic stack of amorphous CaSiO₃ and 4H-SiC(0001), with two interfaces", "formula": "Ca21C120H24O75Si141", "method": "Quenched from the melt with the learned potential PET-MAD, and partly relaxed in r²SCAN with the channel's inner planes held. The barriers use this stack's line-up, HSE06 edges for the channel, and dielectric-dependent PBE0 edges for the vibrating glass. The channel is two mirrored halves, whose backs are capped with hydrogen and face each other across a gap.", "check_against_measurements": {"summary": "Barriers for holes were compared with 18 photoemission values from three groups, mostly of simple oxides on GaN. A change of insulator within one group's values was 0.63 eV off, against 1.03 eV for predicting no change, but among the metal oxides alone it was hardly better than predicting no change. Barriers for electrons failed the same check (1.6 eV off, no better than no change), and oxynitrides, the interface's own dipole and the other properties are unchecked.", "properties": {"barrier for holes": {"bar": "missed, with an error in a change of 0.63 eV, where 0.5 was allowed and predicting no change gives 1.03", "least_change_taken_as_resolved": "0.65 eV"}}, "failed": {"barrier for electrons": "an error in a change of 1.63 eV, against a bar of 0.50 and 1.60 for predicting no change"}}, "known_limit": "Against 12 measured cases on GaN and SiC, ten of this method's conduction edges were within about 0.8 eV, as often high as low. MgO's was about 3 eV too low, and that of an oxide of Al and Ti 1.5 eV too high. So a change in the barrier for electrons between insulators was no better than predicting none.", "caveats": ["By our own rule, a cell is partly crystallised if its cations' strongest Bragg peak is over half a perfect crystal's. Glassy ones have 0.15 to 0.4 of it, and some lie between.", "The hybrid's gaps of these glasses can miss those of real films by about 2 eV either way. Silica's is 9.9 eV against a measured 8.9 (Afanas'ev and Stesmans, 2000), and MgO's barriers on GaN are 2.3 eV for holes and 0.1 for electrons, against a measured 1.2 and 2.8 (Supardan and colleagues, 2019)."], "against_photoemission": "This very pair wasn't compared. In the check's SiO₂ on 4H-SiC, the insulator's conduction edge over the channel's valence edge is 0.13 eV above one group's measured value, and the barrier for holes is 0.88 eV above one group's measured value. This design may miss by another amount.", "quench_ps": 13.8, "partly_crystallised": false, "strongest_bragg_peak_of_the_cations": 0.156, "barriers_ev": {"electrons": 2.085, "holes": 2.121}, "r2scan_gap_at_one_k_point_ev": 3.131, "largest_force_left_ev_angstrom": 0.347, "structure_from_learned_potential": {"lattice_angstrom": [[9.228, 5.328, 0.0], [-9.228, 5.328, 0.0], [0.0, 0.0, 48.948]], "sites_fractional": [["Si", 0.0034, 0.5026, 0.5598], ["Si", 0.1683, 0.8362, 0.5601], ["Si", 0.9935, 0.0017, 0.5584], ["Si", 0.1673, 0.3375, 0.5583], ["Si", 0.3339, 0.6689, 0.559], ["Si", 0.3232, 0.1594, 0.562], ["Si", 0.4995, 0.5045, 0.562], ["Si", 0.6727, 0.8362, 0.5608], ["Si", 0.5066, 0.0091, 0.5607], ["Si", 0.6659, 0.3362, 0.5582], ["Si", 0.836, 0.6739, 0.5602], ["Si", 0.8324, 0.1702, 0.5586], ["C", 0.1673, 0.6699, 0.5469], ["C", 0.3356, 0.0022, 0.548], ["C", 0.1645, 0.1681, 0.5476], ["C", 0.3349, 0.5032, 0.5464], ["C", 0.503, 0.8377, 0.5491], ["C", 0.4937, 0.332, 0.5491], ["C", 0.6671, 0.6675, 0.5473], ["C", 0.8304, 0.0033, 0.5459], ["C", 0.6673, 0.1708, 0.5455], ["C", 0.8361, 0.5053, 0.5481], ["C", 0.0022, 0.8375, 0.5468], ["C", 0.0, 0.3358, 0.5464], ["Si", 0.1666, 0.6672, 0.5083], ["Si", 0.3341, 0.0009, 0.5088], ["Si", 0.1667, 0.167, 0.5085], ["Si", 0.3341, 0.5007, 0.5082], ["Si", 0.5008, 0.8343, 0.509], ["Si", 0.4979, 0.3326, 0.5092], ["Si", 0.6665, 0.6666, 0.5088], ["Si", 0.8324, 0.0002, 0.5079], ["Si", 0.6664, 0.1669, 0.5077], ["Si", 0.8341, 0.5013, 0.5086], ["Si", 0.0002, 0.8337, 0.5083], ["Si", 0.9999, 0.3337, 0.508], ["C", 0.1667, 0.5, 0.4957], ["C", 0.3333, 0.8333, 0.4957], ["C", 0.1667, 1.0, 0.4957], ["C", 0.3333, 0.3333, 0.4957], ["C", 0.5, 0.6667, 0.4957], ["C", 0.5, 0.1667, 0.4957], ["C", 0.6667, 0.5, 0.4957], ["C", 0.8333, 0.8333, 0.4957], ["C", 0.6667, 1.0, 0.4957], ["C", 0.8333, 0.3333, 0.4957], ["C", 0.0, 0.6667, 0.4957], ["C", 0.0, 0.1667, 0.4957], ["Si", 0.1667, 0.5, 0.457], ["Si", 0.3333, 0.8333, 0.457], ["Si", 0.1667, 1.0, 0.457], ["Si", 0.3333, 0.3333, 0.457], ["Si", 0.5, 0.6667, 0.457], ["Si", 0.5, 0.1667, 0.457], ["Si", 0.6667, 0.5, 0.457], ["Si", 0.8333, 0.8333, 0.457], ["Si", 0.6667, 1.0, 0.457], ["Si", 0.8333, 0.3333, 0.457], ["Si", 0.0, 0.6667, 0.457], ["Si", 0.0, 0.1667, 0.457], ["C", 0.1667, 0.6667, 0.4441], ["C", 0.3333, 0.0, 0.4441], ["C", 0.1667, 0.1667, 0.4441], ["C", 0.3333, 0.5, 0.4441], ["C", 0.5, 0.8333, 0.4441], ["C", 0.5, 0.3333, 0.4441], ["C", 0.6667, 0.6667, 0.4441], ["C", 0.8333, 0.0, 0.4441], ["C", 0.6667, 0.1667, 0.4441], ["C", 0.8333, 0.5, 0.4441], ["C", 0.0, 0.8333, 0.4441], ["C", 0.0, 0.3333, 0.4441], ["Si", 0.1667, 0.6667, 0.4055], ["Si", 0.3333, 0.0, 0.4055], ["Si", 0.1667, 0.1667, 0.4055], ["Si", 0.3333, 0.5, 0.4055], ["Si", 0.5, 0.8333, 0.4055], ["Si", 0.5, 0.3333, 0.4055], ["Si", 0.6667, 0.6667, 0.4055], ["Si", 0.8333, 0.0, 0.4055], ["Si", 0.6667, 0.1667, 0.4055], ["Si", 0.8333, 0.5, 0.4055], ["Si", 0.0, 0.8333, 0.4055], ["Si", 0.0, 0.3333, 0.4055], ["C", 1.0, 0.5, 0.3928], ["C", 0.1667, 0.8333, 0.3928], ["C", 0.0, 0.0, 0.3928], ["C", 0.1667, 0.3333, 0.3928], ["C", 0.3333, 0.6667, 0.3928], ["C", 0.3333, 0.1667, 0.3928], ["C", 0.5, 0.5, 0.3928], ["C", 0.6667, 0.8333, 0.3928], ["C", 0.5, 1.0, 0.3928], ["C", 0.6667, 0.3333, 0.3928], ["C", 0.8333, 0.6667, 0.3928], ["C", 0.8333, 0.1667, 0.3928], ["Si", 1.0, 0.5, 0.3541], ["Si", 0.1667, 0.8333, 0.3541], ["Si", 0.0, 0.0, 0.3541], ["Si", 0.1667, 0.3333, 0.3541], ["Si", 0.3333, 0.6667, 0.3541], ["Si", 0.3333, 0.1667, 0.3541], ["Si", 0.5, 0.5, 0.3541], ["Si", 0.6667, 0.8333, 0.3541], ["Si", 0.5, 1.0, 0.3541], ["Si", 0.6667, 0.3333, 0.3541], ["Si", 0.8333, 0.6667, 0.3541], ["Si", 0.8333, 0.1667, 0.3541], ["C", 0.1667, 0.6667, 0.3412], ["C", 0.3333, 0.0, 0.3412], ["C", 0.1667, 0.1667, 0.3412], ["C", 0.3333, 0.5, 0.3412], ["C", 0.5, 0.8333, 0.3412], ["C", 0.5, 0.3333, 0.3412], ["C", 0.6667, 0.6667, 0.3412], ["C", 0.8333, 0.0, 0.3412], ["C", 0.6667, 0.1667, 0.3412], ["C", 0.8333, 0.5, 0.3412], ["C", 0.0, 0.8333, 0.3412], ["C", 0.0, 0.3333, 0.3412], ["H", 0.1667, 0.6667, 0.3194], ["H", 0.3333, 0.0, 0.3194], ["H", 0.1667, 0.1667, 0.3194], ["H", 0.3333, 0.5, 0.3194], ["H", 0.5, 0.8333, 0.3194], ["H", 0.5, 0.3333, 0.3194], ["H", 0.6667, 0.6667, 0.3194], ["H", 0.8333, 0.0, 0.3194], ["H", 0.6667, 0.1667, 0.3194], ["H", 0.8333, 0.5, 0.3194], ["H", 0.0, 0.8333, 0.3194], ["H", 0.0, 0.3333, 0.3194], ["Si", 0.0024, 0.5005, 0.999], ["Si", 0.1642, 0.8324, 0.0027], ["Si", 0.9991, 0.0001, 0.001], ["Si", 0.1676, 0.3363, 0.0002], ["Si", 0.3326, 0.6652, 0.0015], ["Si", 0.3342, 0.1664, 0.0004], ["Si", 0.4962, 0.5003, 0.9989], ["Si", 0.6705, 0.8346, 0.9994], ["Si", 0.4961, 0.9977, 0.0007], ["Si", 0.6659, 0.3303, 0.9975], ["Si", 0.8334, 0.6659, 0.9983], ["Si", 0.8322, 0.1646, 0.0004], ["C", 0.1655, 0.6657, 0.0134], ["C", 0.3325, 0.9997, 0.0142], ["C", 0.1675, 0.1683, 0.0119], ["C", 0.3317, 0.4997, 0.0138], ["C", 0.5015, 0.8329, 0.0118], ["C", 0.5008, 0.3333, 0.0118], ["C", 0.6671, 0.6671, 0.0119], ["C", 0.8333, 0.0002, 0.0137], ["C", 0.665, 0.1643, 0.0119], ["C", 0.834, 0.4984, 0.0111], ["C", 0.9978, 0.8329, 0.013], ["C", 0.9983, 0.3327, 0.0123], ["Si", 0.1659, 0.6659, 0.0519], ["Si", 0.3336, 0.0004, 0.0522], ["Si", 0.1672, 0.1674, 0.0513], ["Si", 0.3332, 0.4998, 0.0518], ["Si", 0.5007, 0.8332, 0.0514], ["Si", 0.5006, 0.3336, 0.0508], ["Si", 0.6669, 0.6668, 0.0508], ["Si", 0.8331, 0.9998, 0.0519], ["Si", 0.6663, 0.1666, 0.0512], ["Si", 0.8333, 0.4995, 0.0506], ["Si", 0.9989, 0.8329, 0.0517], ["Si", 0.9995, 0.3334, 0.0513], ["C", 0.1667, 0.5, 0.0642], ["C", 0.3333, 0.8333, 0.0642], ["C", 0.1667, 1.0, 0.0642], ["C", 0.3333, 0.3333, 0.0642], ["C", 0.5, 0.6667, 0.0642], ["C", 0.5, 0.1667, 0.0642], ["C", 0.6667, 0.5, 0.0642], ["C", 0.8333, 0.8333, 0.0642], ["C", 0.6667, 1.0, 0.0642], ["C", 0.8333, 0.3333, 0.0642], ["C", 0.0, 0.6667, 0.0642], ["C", 0.0, 0.1667, 0.0642], ["Si", 0.1667, 0.5, 0.1029], ["Si", 0.3333, 0.8333, 0.1029], ["Si", 0.1667, 1.0, 0.1029], ["Si", 0.3333, 0.3333, 0.1029], ["Si", 0.5, 0.6667, 0.1029], ["Si", 0.5, 0.1667, 0.1029], ["Si", 0.6667, 0.5, 0.1029], ["Si", 0.8333, 0.8333, 0.1029], ["Si", 0.6667, 1.0, 0.1029], ["Si", 0.8333, 0.3333, 0.1029], ["Si", 0.0, 0.6667, 0.1029], ["Si", 0.0, 0.1667, 0.1029], ["C", 0.1667, 0.6667, 0.1158], ["C", 0.3333, 0.0, 0.1158], ["C", 0.1667, 0.1667, 0.1158], ["C", 0.3333, 0.5, 0.1158], ["C", 0.5, 0.8333, 0.1158], ["C", 0.5, 0.3333, 0.1158], ["C", 0.6667, 0.6667, 0.1158], ["C", 0.8333, 0.0, 0.1158], ["C", 0.6667, 0.1667, 0.1158], ["C", 0.8333, 0.5, 0.1158], ["C", 0.0, 0.8333, 0.1158], ["C", 0.0, 0.3333, 0.1158], ["Si", 0.1667, 0.6667, 0.1543], ["Si", 0.3333, 0.0, 0.1543], ["Si", 0.1667, 0.1667, 0.1543], ["Si", 0.3333, 0.5, 0.1543], ["Si", 0.5, 0.8333, 0.1543], ["Si", 0.5, 0.3333, 0.1543], ["Si", 0.6667, 0.6667, 0.1543], ["Si", 0.8333, 0.0, 0.1543], ["Si", 0.6667, 0.1667, 0.1543], ["Si", 0.8333, 0.5, 0.1543], ["Si", 0.0, 0.8333, 0.1543], ["Si", 0.0, 0.3333, 0.1543], ["C", 1.0, 0.5, 0.1671], ["C", 0.1667, 0.8333, 0.1671], ["C", 0.0, 0.0, 0.1671], ["C", 0.1667, 0.3333, 0.1671], ["C", 0.3333, 0.6667, 0.1671], ["C", 0.3333, 0.1667, 0.1671], ["C", 0.5, 0.5, 0.1671], ["C", 0.6667, 0.8333, 0.1671], ["C", 0.5, 1.0, 0.1671], ["C", 0.6667, 0.3333, 0.1671], ["C", 0.8333, 0.6667, 0.1671], ["C", 0.8333, 0.1667, 0.1671], ["Si", 1.0, 0.5, 0.2058], ["Si", 0.1667, 0.8333, 0.2058], ["Si", 0.0, 0.0, 0.2058], ["Si", 0.1667, 0.3333, 0.2058], ["Si", 0.3333, 0.6667, 0.2058], ["Si", 0.3333, 0.1667, 0.2058], ["Si", 0.5, 0.5, 0.2058], ["Si", 0.6667, 0.8333, 0.2058], ["Si", 0.5, 1.0, 0.2058], ["Si", 0.6667, 0.3333, 0.2058], ["Si", 0.8333, 0.6667, 0.2058], ["Si", 0.8333, 0.1667, 0.2058], ["C", 0.1667, 0.6667, 0.2186], ["C", 0.3333, 0.0, 0.2186], ["C", 0.1667, 0.1667, 0.2186], ["C", 0.3333, 0.5, 0.2186], ["C", 0.5, 0.8333, 0.2186], ["C", 0.5, 0.3333, 0.2186], ["C", 0.6667, 0.6667, 0.2186], ["C", 0.8333, 0.0, 0.2186], ["C", 0.6667, 0.1667, 0.2186], ["C", 0.8333, 0.5, 0.2186], ["C", 0.0, 0.8333, 0.2186], ["C", 0.0, 0.3333, 0.2186], ["H", 0.1667, 0.6667, 0.2405], ["H", 0.3333, 0.0, 0.2405], ["H", 0.1667, 0.1667, 0.2405], ["H", 0.3333, 0.5, 0.2405], ["H", 0.5, 0.8333, 0.2405], ["H", 0.5, 0.3333, 0.2405], ["H", 0.6667, 0.6667, 0.2405], ["H", 0.8333, 0.0, 0.2405], ["H", 0.6667, 0.1667, 0.2405], ["H", 0.8333, 0.5, 0.2405], ["H", 0.0, 0.8333, 0.2405], ["H", 0.0, 0.3333, 0.2405], ["O", 0.4814, 0.7358, 0.889], ["Si", 0.1981, 0.9692, 0.6163], ["Si", 0.4006, 0.9516, 0.8436], ["Si", 0.4107, 0.0636, 0.7252], ["Si", 0.9398, 0.5682, 0.6896], ["O", 0.5369, 0.0432, 0.5942], ["O", 0.886, 0.4985, 0.7607], ["O", 0.2987, 0.9502, 0.9244], ["O", 0.2752, 0.3334, 0.8079], ["O", 0.8827, 0.9348, 0.7383], ["O", 0.4932, 0.5096, 0.5949], ["Ca", 0.4974, 0.1844, 0.6664], ["O", 0.449, 0.1223, 0.8357], ["O", 0.8728, 0.0379, 0.9219], ["Si", 0.4475, 0.4341, 0.8026], ["Ca", 0.2414, 0.2084, 0.7622], ["Ca", 0.7378, 0.4969, 0.6304], ["O", 0.675, 0.3289, 0.5916], ["O", 0.5051, 0.6066, 0.8071], ["Si", 0.6013, 0.903, 0.8817], ["O", 0.784, 0.1146, 0.7323], ["O", 0.6943, 0.8642, 0.9653], ["O", 0.6152, 0.0586, 0.6757], ["O", 0.3254, 0.1365, 0.9666], ["O", 0.0654, 0.2339, 0.7368], ["Ca", 0.902, 0.862, 0.6774], ["O", 0.9432, 0.5808, 0.6564], ["O", 0.3177, 0.6541, 0.9678], ["O", 0.2712, 0.9016, 0.8662], ["O", 0.4367, 0.7801, 0.6636], ["O", 0.7569, 0.9043, 0.8759], ["Si", 0.9883, 0.8727, 0.7953], ["O", 0.7674, 0.7815, 0.6384], ["Ca", 0.3825, 0.7162, 0.7895], ["O", 0.9685, 0.8661, 0.905], ["O", 0.5653, 0.8635, 0.7129], ["O", 0.666, 0.3191, 0.9645], ["O", 0.0356, 0.7701, 0.7782], ["Si", 0.3172, 0.9881, 0.9557], ["O", 0.3489, 0.2566, 0.8667], ["Ca", 0.7242, 0.6864, 0.8324], ["O", 0.8297, 0.6017, 0.8631], ["Si", 0.6841, 0.1912, 0.6058], ["Ca", 0.1417, 0.1412, 0.8328], ["Ca", 0.2166, 0.0392, 0.8912], ["O", 0.4799, 0.3826, 0.7736], ["O", 0.6352, 0.8738, 0.7631], ["O", 0.8323, 0.1465, 0.966], ["Si", 0.7468, 0.8058, 0.7568], ["O", 0.2067, 0.5038, 0.6369], ["O", 0.8405, 0.6672, 0.9654], ["Si", 0.1732, 0.5018, 0.6056], ["Si", 0.1832, 0.5053, 0.9529], ["O", 0.3172, 0.6501, 0.5928], ["O", 0.3674, 0.9342, 0.7002], ["Ca", 0.417, 0.8027, 0.9273], ["O", 0.697, 0.8365, 0.5937], ["O", 0.8077, 0.4699, 0.912], ["O", 0.8357, 0.4033, 0.7005], ["O", 0.61, 0.0014, 0.9079], ["Ca", 0.6626, 0.4434, 0.7415], ["Si", 0.7231, 0.4856, 0.8848], ["Ca", 0.3381, 0.3359, 0.6242], ["Si", 0.9108, 0.9715, 0.8935], ["O", 0.1685, 0.3586, 0.9667], ["O", 0.3361, 0.8411, 0.8187], ["O", 0.2201, 0.5331, 0.9214], ["O", 0.177, 0.8446, 0.5936], ["O", 0.0331, 0.9077, 0.6294], ["O", 0.0297, 0.5035, 0.5935], ["Si", 0.6244, 0.974, 0.7389], ["Si", 0.9266, 0.0931, 0.7247], ["O", 0.0415, 0.0966, 0.8764], ["O", 0.3009, 0.9961, 0.6415], ["O", 0.104, 0.6078, 0.7002], ["O", 0.8465, 0.6949, 0.594], ["O", 0.9289, 0.0794, 0.6917], ["O", 0.5009, 0.224, 0.7135], ["Ca", 0.732, 0.2277, 0.9274], ["O", 0.9826, 0.0024, 0.9674], ["O", 0.819, 0.1794, 0.5921], ["O", 0.1642, 0.6274, 0.7638], ["O", 0.5423, 0.4085, 0.8283], ["Ca", 0.3847, 0.4955, 0.8887], ["O", 0.5196, 0.386, 0.6482], ["Si", 0.0184, 0.6022, 0.7811], ["O", 0.1735, 0.8445, 0.9689], ["Ca", 0.2004, 0.7016, 0.6584], ["O", 0.089, 0.0411, 0.7903], ["O", 0.5091, 0.0246, 0.7467], ["O", 0.014, 0.5596, 0.812], ["Ca", 0.0673, 0.7108, 0.8447], ["O", 0.035, 0.5083, 0.9648], ["Ca", 0.8348, 0.2248, 0.6741], ["Si", 0.4916, 0.2755, 0.8505], ["O", 0.4646, 0.9862, 0.9668], ["O", 0.5996, 0.5206, 0.897], ["O", 0.281, 0.1258, 0.5959], ["Ca", 0.645, 0.4979, 0.9415], ["O", 0.4835, 0.5022, 0.9667], ["O", 0.6278, 0.32, 0.8715], ["O", 0.2594, 0.0247, 0.7388], ["O", 0.9776, 0.8459, 0.828], ["Ca", 0.9937, 0.7085, 0.9312], ["Si", 0.8452, 0.0065, 0.9537], ["Ca", 0.1205, 0.7842, 0.7326], ["O", 0.1694, 0.3566, 0.592], ["Ca", 0.5283, 0.7091, 0.6276], ["O", 0.5507, 0.9566, 0.8548], ["Ca", 0.0137, 0.4237, 0.7352], ["Si", 0.4976, 0.9042, 0.6866], ["O", 0.8153, 0.8106, 0.7873], ["Si", 0.8686, 0.8447, 0.611], ["O", 0.9675, 0.9906, 0.5911], ["O", 0.712, 0.2431, 0.6364], ["O", 0.6753, 0.6565, 0.7422], ["O", 0.9205, 0.6987, 0.7026]]}, "structure_after_r2scan": {"lattice_angstrom": [[9.228, 5.328, 0.0], [-9.228, 5.328, 0.0], [0.0, 0.0, 48.948]], "sites_fractional": [["Si", 0.0044, 0.5, 0.56], ["Si", 0.1725, 0.8341, 0.5594], ["Si", 0.9914, 0.9961, 0.5603], ["Si", 0.1682, 0.3348, 0.5588], ["Si", 0.3343, 0.6665, 0.5591], ["Si", 0.3269, 0.158, 0.5616], ["Si", 0.5016, 0.5029, 0.5622], ["Si", 0.666, 0.8348, 0.5611], ["Si", 0.5062, 0.0058, 0.5599], ["Si", 0.6672, 0.3339, 0.5586], ["Si", 0.838, 0.6726, 0.561], ["Si", 0.8331, 0.1674, 0.5586], ["C", 0.1674, 0.6667, 0.5467], ["C", 0.3367, 0.0014, 0.5472], ["C", 0.1639, 0.1642, 0.5486], ["C", 0.336, 0.5008, 0.5467], ["C", 0.4993, 0.8351, 0.5477], ["C", 0.496, 0.3308, 0.5491], ["C", 0.6691, 0.6675, 0.5481], ["C", 0.8313, 0.0006, 0.5466], ["C", 0.6686, 0.1695, 0.5454], ["C", 0.8366, 0.5035, 0.5486], ["C", 0.004, 0.8356, 0.5475], ["C", 0.0011, 0.3334, 0.5466], ["Si", 0.1667, 0.6666, 0.5083], ["Si", 0.3344, 0.0007, 0.5085], ["Si", 0.1661, 0.166, 0.5089], ["Si", 0.3344, 0.5004, 0.5085], ["Si", 0.4998, 0.8336, 0.5088], ["Si", 0.4983, 0.3324, 0.5093], ["Si", 0.667, 0.6667, 0.5092], ["Si", 0.8327, 0.9998, 0.5084], ["Si", 0.6667, 0.1667, 0.5078], ["Si", 0.8343, 0.5011, 0.5089], ["Si", 0.0003, 0.8336, 0.5087], ["Si", 0.0001, 0.3333, 0.5082], ["C", 0.1667, 0.5, 0.4957], ["C", 0.3333, 0.8333, 0.4957], ["C", 0.1667, 1.0, 0.4957], ["C", 0.3333, 0.3333, 0.4957], ["C", 0.5, 0.6667, 0.4957], ["C", 0.5, 0.1667, 0.4957], ["C", 0.6667, 0.5, 0.4957], ["C", 0.8333, 0.8333, 0.4957], ["C", 0.6667, 1.0, 0.4957], ["C", 0.8333, 0.3333, 0.4957], ["C", 0.0, 0.6667, 0.4957], ["C", 0.0, 0.1667, 0.4957], ["Si", 0.1667, 0.5, 0.457], ["Si", 0.3333, 0.8333, 0.457], ["Si", 0.1667, 1.0, 0.457], ["Si", 0.3333, 0.3333, 0.457], ["Si", 0.5, 0.6667, 0.457], ["Si", 0.5, 0.1667, 0.457], ["Si", 0.6667, 0.5, 0.457], ["Si", 0.8333, 0.8333, 0.457], ["Si", 0.6667, 1.0, 0.457], ["Si", 0.8333, 0.3333, 0.457], ["Si", 0.0, 0.6667, 0.457], ["Si", 0.0, 0.1667, 0.457], ["C", 0.1667, 0.6667, 0.4441], ["C", 0.3333, 0.0, 0.4441], ["C", 0.1667, 0.1667, 0.4441], ["C", 0.3333, 0.5, 0.4441], ["C", 0.5, 0.8333, 0.4441], ["C", 0.5, 0.3333, 0.4441], ["C", 0.6667, 0.6667, 0.4441], ["C", 0.8333, 0.0, 0.4441], ["C", 0.6667, 0.1667, 0.4441], ["C", 0.8333, 0.5, 0.4441], ["C", 0.0, 0.8333, 0.4441], ["C", 0.0, 0.3333, 0.4441], ["Si", 0.1667, 0.6667, 0.4055], ["Si", 0.3333, 0.0, 0.4055], ["Si", 0.1667, 0.1667, 0.4055], ["Si", 0.3333, 0.5, 0.4055], ["Si", 0.5, 0.8333, 0.4055], ["Si", 0.5, 0.3333, 0.4055], ["Si", 0.6667, 0.6667, 0.4055], ["Si", 0.8333, 0.0, 0.4055], ["Si", 0.6667, 0.1667, 0.4055], ["Si", 0.8333, 0.5, 0.4055], ["Si", 0.0, 0.8333, 0.4055], ["Si", 0.0, 0.3333, 0.4055], ["C", 1.0, 0.5, 0.3928], ["C", 0.1667, 0.8333, 0.3928], ["C", 0.0, 0.0, 0.3928], ["C", 0.1667, 0.3333, 0.3928], ["C", 0.3333, 0.6667, 0.3928], ["C", 0.3333, 0.1667, 0.3928], ["C", 0.5, 0.5, 0.3928], ["C", 0.6667, 0.8333, 0.3928], ["C", 0.5, 1.0, 0.3928], ["C", 0.6667, 0.3333, 0.3928], ["C", 0.8333, 0.6667, 0.3928], ["C", 0.8333, 0.1667, 0.3928], ["Si", 1.0, 0.5, 0.3541], ["Si", 0.1667, 0.8333, 0.3541], ["Si", 0.0, 0.0, 0.3541], ["Si", 0.1667, 0.3333, 0.3541], ["Si", 0.3333, 0.6667, 0.3541], ["Si", 0.3333, 0.1667, 0.3541], ["Si", 0.5, 0.5, 0.3541], ["Si", 0.6667, 0.8333, 0.3541], ["Si", 0.5, 1.0, 0.3541], ["Si", 0.6667, 0.3333, 0.3541], ["Si", 0.8333, 0.6667, 0.3541], ["Si", 0.8333, 0.1667, 0.3541], ["C", 0.1667, 0.6667, 0.3412], ["C", 0.3333, 0.0, 0.3412], ["C", 0.1667, 0.1667, 0.3412], ["C", 0.3333, 0.5, 0.3412], ["C", 0.5, 0.8333, 0.3412], ["C", 0.5, 0.3333, 0.3412], ["C", 0.6667, 0.6667, 0.3412], ["C", 0.8333, 0.0, 0.3412], ["C", 0.6667, 0.1667, 0.3412], ["C", 0.8333, 0.5, 0.3412], ["C", 0.0, 0.8333, 0.3412], ["C", 0.0, 0.3333, 0.3412], ["H", 0.1667, 0.6667, 0.3194], ["H", 0.3333, 0.0, 0.3194], ["H", 0.1667, 0.1667, 0.3194], ["H", 0.3333, 0.5, 0.3194], ["H", 0.5, 0.8333, 0.3194], ["H", 0.5, 0.3333, 0.3194], ["H", 0.6667, 0.6667, 0.3194], ["H", 0.8333, 0.0, 0.3194], ["H", 0.6667, 0.1667, 0.3194], ["H", 0.8333, 0.5, 0.3194], ["H", 0.0, 0.8333, 0.3194], ["H", 0.0, 0.3333, 0.3194], ["Si", 0.9976, 0.4995, 0.0011], ["Si", 0.1662, 0.8329, 0.0013], ["Si", 0.0002, 0.0002, 0.0012], ["Si", 0.1665, 0.3382, 0.9992], ["Si", 0.3318, 0.665, 0.0006], ["Si", 0.3337, 0.1669, 0.0006], ["Si", 0.4961, 0.4988, 0.9988], ["Si", 0.6702, 0.8324, 0.9995], ["Si", 0.498, 0.9993, 0.0007], ["Si", 0.6638, 0.3305, 0.9978], ["Si", 0.8316, 0.6633, 0.9978], ["Si", 0.8317, 0.1622, 0.9998], ["C", 0.1658, 0.6666, 0.0134], ["C", 0.3326, 0.9994, 0.014], ["C", 0.1673, 0.17, 0.0118], ["C", 0.3315, 0.5, 0.0132], ["C", 0.5009, 0.8325, 0.0114], ["C", 0.4995, 0.3328, 0.0123], ["C", 0.6665, 0.6655, 0.0119], ["C", 0.8332, 0.9992, 0.0137], ["C", 0.6665, 0.1649, 0.0118], ["C", 0.8308, 0.4976, 0.0121], ["C", 0.9988, 0.8319, 0.0123], ["C", 0.9969, 0.3308, 0.0123], ["Si", 0.1664, 0.6667, 0.0517], ["Si", 0.3333, 0.0001, 0.052], ["Si", 0.1672, 0.1682, 0.0511], ["Si", 0.3329, 0.4997, 0.0514], ["Si", 0.5003, 0.8328, 0.0511], ["Si", 0.5002, 0.3334, 0.0509], ["Si", 0.6668, 0.6663, 0.0507], ["Si", 0.833, 0.9997, 0.0518], ["Si", 0.6669, 0.1667, 0.051], ["Si", 0.8322, 0.4994, 0.0509], ["Si", 0.9992, 0.8324, 0.0512], ["Si", 0.9991, 0.3324, 0.0513], ["C", 0.1667, 0.5, 0.0642], ["C", 0.3333, 0.8333, 0.0642], ["C", 0.1667, 1.0, 0.0642], ["C", 0.3333, 0.3333, 0.0642], ["C", 0.5, 0.6667, 0.0642], ["C", 0.5, 0.1667, 0.0642], ["C", 0.6667, 0.5, 0.0642], ["C", 0.8333, 0.8333, 0.0642], ["C", 0.6667, 1.0, 0.0642], ["C", 0.8333, 0.3333, 0.0642], ["C", 0.0, 0.6667, 0.0642], ["C", 0.0, 0.1667, 0.0642], ["Si", 0.1667, 0.5, 0.1029], ["Si", 0.3333, 0.8333, 0.1029], ["Si", 0.1667, 1.0, 0.1029], ["Si", 0.3333, 0.3333, 0.1029], ["Si", 0.5, 0.6667, 0.1029], ["Si", 0.5, 0.1667, 0.1029], ["Si", 0.6667, 0.5, 0.1029], ["Si", 0.8333, 0.8333, 0.1029], ["Si", 0.6667, 1.0, 0.1029], ["Si", 0.8333, 0.3333, 0.1029], ["Si", 0.0, 0.6667, 0.1029], ["Si", 0.0, 0.1667, 0.1029], ["C", 0.1667, 0.6667, 0.1158], ["C", 0.3333, 0.0, 0.1158], ["C", 0.1667, 0.1667, 0.1158], ["C", 0.3333, 0.5, 0.1158], ["C", 0.5, 0.8333, 0.1158], ["C", 0.5, 0.3333, 0.1158], ["C", 0.6667, 0.6667, 0.1158], ["C", 0.8333, 0.0, 0.1158], ["C", 0.6667, 0.1667, 0.1158], ["C", 0.8333, 0.5, 0.1158], ["C", 0.0, 0.8333, 0.1158], ["C", 0.0, 0.3333, 0.1158], ["Si", 0.1667, 0.6667, 0.1543], ["Si", 0.3333, 0.0, 0.1543], ["Si", 0.1667, 0.1667, 0.1543], ["Si", 0.3333, 0.5, 0.1543], ["Si", 0.5, 0.8333, 0.1543], ["Si", 0.5, 0.3333, 0.1543], ["Si", 0.6667, 0.6667, 0.1543], ["Si", 0.8333, 0.0, 0.1543], ["Si", 0.6667, 0.1667, 0.1543], ["Si", 0.8333, 0.5, 0.1543], ["Si", 0.0, 0.8333, 0.1543], ["Si", 0.0, 0.3333, 0.1543], ["C", 1.0, 0.5, 0.1671], ["C", 0.1667, 0.8333, 0.1671], ["C", 0.0, 0.0, 0.1671], ["C", 0.1667, 0.3333, 0.1671], ["C", 0.3333, 0.6667, 0.1671], ["C", 0.3333, 0.1667, 0.1671], ["C", 0.5, 0.5, 0.1671], ["C", 0.6667, 0.8333, 0.1671], ["C", 0.5, 1.0, 0.1671], ["C", 0.6667, 0.3333, 0.1671], ["C", 0.8333, 0.6667, 0.1671], ["C", 0.8333, 0.1667, 0.1671], ["Si", 1.0, 0.5, 0.2058], ["Si", 0.1667, 0.8333, 0.2058], ["Si", 0.0, 0.0, 0.2058], ["Si", 0.1667, 0.3333, 0.2058], ["Si", 0.3333, 0.6667, 0.2058], ["Si", 0.3333, 0.1667, 0.2058], ["Si", 0.5, 0.5, 0.2058], ["Si", 0.6667, 0.8333, 0.2058], ["Si", 0.5, 1.0, 0.2058], ["Si", 0.6667, 0.3333, 0.2058], ["Si", 0.8333, 0.6667, 0.2058], ["Si", 0.8333, 0.1667, 0.2058], ["C", 0.1667, 0.6667, 0.2186], ["C", 0.3333, 0.0, 0.2186], ["C", 0.1667, 0.1667, 0.2186], ["C", 0.3333, 0.5, 0.2186], ["C", 0.5, 0.8333, 0.2186], ["C", 0.5, 0.3333, 0.2186], ["C", 0.6667, 0.6667, 0.2186], ["C", 0.8333, 0.0, 0.2186], ["C", 0.6667, 0.1667, 0.2186], ["C", 0.8333, 0.5, 0.2186], ["C", 0.0, 0.8333, 0.2186], ["C", 0.0, 0.3333, 0.2186], ["H", 0.1667, 0.6667, 0.2405], ["H", 0.3333, 0.0, 0.2405], ["H", 0.1667, 0.1667, 0.2405], ["H", 0.3333, 0.5, 0.2405], ["H", 0.5, 0.8333, 0.2405], ["H", 0.5, 0.3333, 0.2405], ["H", 0.6667, 0.6667, 0.2405], ["H", 0.8333, 0.0, 0.2405], ["H", 0.6667, 0.1667, 0.2405], ["H", 0.8333, 0.5, 0.2405], ["H", 0.0, 0.8333, 0.2405], ["H", 0.0, 0.3333, 0.2405], ["O", 0.4779, 0.6883, 0.8886], ["Si", 0.2327, 0.9685, 0.6155], ["Si", 0.4065, 0.8902, 0.848], ["Si", 0.4312, 0.0467, 0.7279], ["Si", 0.9555, 0.5491, 0.6881], ["O", 0.5335, 0.0393, 0.5933], ["O", 0.9093, 0.4744, 0.7598], ["O", 0.3374, 0.9883, 0.9234], ["O", 0.2875, 0.3069, 0.8095], ["O", 0.8999, 0.9146, 0.7401], ["O", 0.4985, 0.504, 0.5953], ["Ca", 0.5171, 0.1769, 0.6679], ["O", 0.433, 0.0535, 0.841], ["O", 0.8747, 0.0046, 0.9217], ["Si", 0.4633, 0.4002, 0.8063], ["Ca", 0.2533, 0.1845, 0.7636], ["Ca", 0.7492, 0.4877, 0.6305], ["O", 0.676, 0.3236, 0.5922], ["O", 0.5157, 0.5612, 0.8202], ["Si", 0.6063, 0.8546, 0.8833], ["O", 0.8002, 0.0923, 0.7381], ["O", 0.6978, 0.8553, 0.9658], ["O", 0.6338, 0.0481, 0.6781], ["O", 0.326, 0.1396, 0.967], ["O", 0.0837, 0.2128, 0.7376], ["Ca", 0.8127, 0.7915, 0.6928], ["O", 0.9581, 0.5711, 0.6554], ["O", 0.3104, 0.6523, 0.9668], ["O", 0.2882, 0.8292, 0.8733], ["O", 0.4548, 0.7681, 0.6656], ["O", 0.76, 0.852, 0.8778], ["Si", 0.0007, 0.836, 0.7968], ["O", 0.793, 0.7829, 0.6399], ["Ca", 0.3698, 0.6526, 0.7938], ["O", 0.9739, 0.8263, 0.9051], ["O", 0.5908, 0.8504, 0.7142], ["O", 0.659, 0.3207, 0.9649], ["O", 0.0561, 0.7402, 0.7796], ["Si", 0.3279, 0.998, 0.9553], ["O", 0.3475, 0.2153, 0.8652], ["Ca", 0.7531, 0.6681, 0.8432], ["O", 0.8534, 0.5384, 0.8616], ["Si", 0.6814, 0.1817, 0.6055], ["Ca", 0.1321, 0.1147, 0.8329], ["Ca", 0.2133, 0.9904, 0.8876], ["O", 0.4986, 0.3843, 0.7749], ["O", 0.6479, 0.8432, 0.7652], ["O", 0.8279, 0.1361, 0.965], ["Si", 0.7628, 0.7827, 0.758], ["O", 0.2068, 0.4993, 0.6374], ["O", 0.8349, 0.6552, 0.9649], ["Si", 0.175, 0.4974, 0.606], ["Si", 0.164, 0.5108, 0.9535], ["O", 0.3175, 0.6443, 0.5929], ["O", 0.3878, 0.9203, 0.7026], ["Ca", 0.3674, 0.7781, 0.9167], ["O", 0.6626, 0.8378, 0.5933], ["O", 0.7857, 0.4278, 0.9134], ["O", 0.8684, 0.3788, 0.6976], ["O", 0.6049, 0.9548, 0.9079], ["Ca", 0.6852, 0.4293, 0.7421], ["Si", 0.7295, 0.4386, 0.883], ["Ca", 0.3511, 0.333, 0.6248], ["Si", 0.9161, 0.934, 0.8954], ["O", 0.1607, 0.3653, 0.9655], ["O", 0.3318, 0.7798, 0.8233], ["O", 0.1597, 0.5539, 0.9226], ["O", 0.1974, 0.8422, 0.5926], ["O", 0.0714, 0.906, 0.6294], ["O", 0.0315, 0.4989, 0.5937], ["Si", 0.6397, 0.9507, 0.742], ["Si", 0.9386, 0.0744, 0.7268], ["O", 0.0391, 0.0544, 0.876], ["O", 0.3358, 0.9869, 0.6402], ["O", 0.1237, 0.6067, 0.699], ["O", 0.8571, 0.6909, 0.5952], ["O", 0.9228, 0.0496, 0.6942], ["O", 0.5245, 0.2092, 0.717], ["Ca", 0.6752, 0.1779, 0.9304], ["O", 0.9874, 0.0045, 0.9678], ["O", 0.819, 0.1753, 0.592], ["O", 0.1896, 0.6083, 0.7612], ["O", 0.5445, 0.335, 0.8266], ["Ca", 0.4159, 0.4717, 0.8709], ["O", 0.5316, 0.3765, 0.6493], ["Si", 0.0452, 0.575, 0.7796], ["O", 0.1848, 0.8485, 0.967], ["Ca", 0.2198, 0.7078, 0.6572], ["O", 0.0947, 0.0066, 0.7918], ["O", 0.524, 0.0005, 0.7494], ["O", 0.0582, 0.5232, 0.8092], ["Ca", 0.0834, 0.6572, 0.8441], ["O", 0.0193, 0.5083, 0.9673], ["Ca", 0.8528, 0.2013, 0.6698], ["Si", 0.4882, 0.2179, 0.8514], ["O", 0.4761, 0.9991, 0.9668], ["O", 0.622, 0.5073, 0.8863], ["O", 0.2964, 0.1243, 0.5961], ["Ca", 0.6384, 0.4964, 0.9392], ["O", 0.4851, 0.4968, 0.9665], ["O", 0.6225, 0.267, 0.873], ["O", 0.2786, 0.0075, 0.7411], ["O", 0.9939, 0.806, 0.8296], ["Ca", 0.9818, 0.6491, 0.9322], ["Si", 0.8453, 0.9957, 0.9538], ["Ca", 0.1343, 0.7678, 0.7317], ["O", 0.1721, 0.3518, 0.5927], ["Ca", 0.5452, 0.7064, 0.6267], ["O", 0.5657, 0.9082, 0.8549], ["Ca", 0.0395, 0.4092, 0.7316], ["Si", 0.517, 0.8923, 0.6883], ["O", 0.8279, 0.7701, 0.7876], ["Si", 0.9097, 0.8396, 0.6153], ["O", 0.96, 0.9744, 0.5932], ["O", 0.71, 0.2266, 0.6366], ["O", 0.6965, 0.6478, 0.7384], ["O", 0.9118, 0.6567, 0.7041]]}, "definitions": "The barrier for holes is the channel's valence edge less the insulator's, and that for electrons is the insulator's conduction edge less the channel's. By our own rule, the glass's valence edge passes over one filled level for every 20 anions, which in oxides usually puts it 0.2 to 0.7 eV under the highest, and with nitrogen can put it further. Its conduction edge passes over up to as many empty levels that are spread over fewer than ten atoms.", "run_times": ["r²SCAN and HSE06 on the channel's crystal (8 atoms): 8 s on 16 vCPUs (Intel Xeon).", "melt, quench and vibrations of the glass with PET-MAD, 6 runs (115 atoms): 2,171 to 2,565 s each on 4 vCPUs (AMD EPYC).", "r²SCAN relaxation of the glass in the DFT code, 6 runs (115 atoms): 167 to 772 s each on 16 vCPUs (AMD EPYC, Intel Xeon).", "levels of the glass in the DFT code, once with HSE06 and twice with dielectric-dependent PBE0, 6 runs (115 atoms): 275 to 864 s each on 16 vCPUs (AMD EPYC, Intel Xeon).", "melt and quench of the insulator on the channel with PET-MAD, 10 runs (285 atoms): 817 to 3,492 s each on 16 vCPUs (AMD EPYC, Intel Xeon).", "r²SCAN relaxation of the stack in the DFT code, 10 runs (381 atoms): 195 to 561 s each on 16 vCPUs (AMD EPYC, Intel Xeon)."]}